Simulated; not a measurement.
{"formula": "LiMgAs", "space_group": "F-43m", "property": "Seebeck coefficient against doping and temperature", "of": {"carriers": "holes"}, "method": {"name": "Boltzmann equation at a constant relaxation time, on HSE06's bands with spin–orbit coupling, as our own script fitted them to its levels and r²SCAN's", "program": "The DFT code and BoltzTraP2 26.3.1", "known_error": "In our only tests with gaps over 1 eV in r²SCAN, on three oxides and TiCoSb, whose gaps reach 2.2 eV, it fell short of all 14 measured coefficients, typically by a third."}, "notes": ["BoltzTraP2 interpolated the bands from 124 k-points that symmetry leaves distinct, and misses further points near the edges by about 1 meV.", "Each mass is that of one parabolic band with as many holes and the same conductivity or Seebeck coefficient.", "While one sign of carrier conducts, the coefficient depends on how the relaxation time changes with energy, and not on its length. The second set of values has scattering in proportion to the density of states, which in doped crystals missed measurements by more, nearly always falling short, and sometimes had the wrong sign.", "Doping only moves the Fermi level in the static crystal's bands, which is crude at 10²¹ per cm³. Phonon drag and polarons are left out, and whether the crystal can be so doped or so heated isn't calculated.", "The remaining notes are on the crystal's structure and ground state.", "The gap in r²SCAN is typically 20 to 30% too narrow, by our tests."], "caution": "Some of these results are doubtful; see the notes after them.", "structure": {"cell": {"a": 6.164}, "sites": [["Li", "4a", 0, 0, 0], ["Mg", "4b", 0.5, 0.5, 0.5], ["As", "4c", 0.25, 0.25, 0.25]], "relaxed_in": "r²SCAN", "starting_structure": "a calculated one from the Materials Project"}, "values": {"net_doping_per_cm3": [1e+18, 1e+19, 1e+20, 1e+21], "seebeck_coefficient_microvolt_per_K": {"300 K": [513, 318, 149, 54], "600 K": [628, 431, 244, 103], "900 K": [698, 501, 308, 145]}, "seebeck_coefficient_with_scattering_by_density_of_states_microvolt_per_K": {"300 K": [442, 249, 90, 26], "600 K": [548, 351, 169, 55], "900 K": [615, 417, 227, 85]}, "conductivity_over_relaxation_time_1e18_per_ohm_m_s": {"300 K": [0.043, 0.43, 4.1, 35], "600 K": [0.039, 0.39, 3.8, 35], "900 K": [0.037, 0.37, 3.7, 35]}, "undoped_seebeck_coefficient_microvolt_per_K": {"900 K": -461}, "undoped_seebeck_coefficient_with_scattering_by_density_of_states_microvolt_per_K": {"900 K": -867}, "undoped_conductivity_over_relaxation_time_1e18_per_ohm_m_s": {"900 K": 0.0001}, "undoped_carriers_of_each_sign_per_cm3": {"900 K": 830000000000000.0}, "fermi_level_below_the_valence_band_top_eV": {"300 K": [-0.09, -0.02, 0.06, 0.24], "600 K": [-0.24, -0.12, 0.02, 0.23], "900 K": [-0.41, -0.23, -0.05, 0.2]}, "conductivity_mass_in_electron_masses": {"300 K": [0.66, 0.66, 0.69, 0.8], "600 K": [0.72, 0.72, 0.73, 0.8], "900 K": [0.76, 0.76, 0.76, 0.81]}, "seebeck_mass_in_electron_masses": {"300 K": [1.2, 1.2, 1.3, 1.8], "600 K": [1.4, 1.4, 1.5, 1.9], "900 K": [1.6, 1.6, 1.7, 1.9]}, "highest_power_factor_over_relaxation_time_1e10_W_per_m_K2_s": {"300 K": 10, "600 K": 37, "900 K": 73}, "doping_at_that_power_factor_per_cm3": {"300 K": 1e+21, "600 K": 1e+21, "900 K": 1e+21}, "seebeck_coefficient_at_that_power_factor_microvolt_per_K": {"300 K": 54, "600 K": 103, "900 K": 145}, "with_a_coefficient_of_at_least_100_microvolt_per_K": {"highest_power_factor_over_relaxation_time_1e10_W_per_m_K2_s": {"300 K": 10}, "doping_at_that_power_factor_per_cm3": {"300 K": 3e+20}, "seebeck_coefficient_at_that_power_factor_microvolt_per_K": {"300 K": 101}}, "gap_of_these_bands_eV": 1.84}, "ground_state": {"method": "r²SCAN", "program": "dft", "energy_above_hull_meV_per_atom": 0, "magnetic_order": "none"}, "notes_on_the_results": {"notes": ["The bands are r²SCAN's, corrected by a fit to HSE06's own levels at 58 k-points. Near the edges the fit misses a point that is left out of it by about 1 meV, on average.", "The bands have a gap of 1.84 eV, against a gap of 1.68 eV in r²SCAN with spin–orbit coupling.", "Within 0.3 eV of their top, the valence bands have maxima at Γ (one valley, shared by 2 bands).", "The undoped values hang on the gap, and the coefficient above all on the assumption that electrons and holes have the same relaxation time. At 900 K they hold only for a perfect crystal, since a real one's defects can outnumber so few carriers. At 900 K the coefficient can be tens of μV/K off, since the sums count no state over 18 kT from the Fermi level. At 300 and 600 K the gap is too wide for the sums to give them.", "The highest power factor is sought among the dopings of 10¹⁷ to 10²¹ per cm³ that give the coefficient the carriers' own sign, and leave the Fermi level within 0.5 eV of the gap. At 300, 600 and 900 K it is still rising at one of those limits. At 300 K its coefficient is under 100 μV/K in size, so the carriers' own conduction of heat would leave a poor thermoelectric."]}, "run_times": {"this_property": ["r²SCAN+SOC single point with band energies, 5 runs (3 atoms, 6×6×6 k-mesh): from 6 s (bands at 2 k-points) to 14 s (bands at 78 k-points) on 4 vCPUs (AMD EPYC), summing to 47 s.", "Gaussian-process model of a hybrid's correction to the bands, 3 runs: 1 s each on 4 vCPUs (AMD EPYC), summing to 3 s.", "HSE06+SOC single point with band energies, 2 runs (3 atoms, 5×5×5 k-mesh, light settings): 18 s (bands at 20 k-points) and 19 s (bands at 28 k-points) on 16 vCPUs (AMD EPYC).", "BoltzTraP2, band interpolation and Boltzmann transport (3 atoms, 8 bands, 124 irreducible k-points): 16 s on 4 vCPUs (AMD EPYC).", "BoltzTraP2, band interpolation and search for valleys (3 atoms, 8 bands, 124 irreducible k-points): 26 s on 4 vCPUs (AMD EPYC).", "Together these used 16 vCPU-minutes."]}}